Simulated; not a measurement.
{"formula": "CsCl", "space_group": "Pm-3m", "property": "relaxed structure and ground state", "method": {"name": "r²SCAN+D4", "program": "dft", "in_general": "The crystal is relaxed with density functional theory in a plane-wave PAW code, using r²SCAN+D4, with spin. That is r²SCAN, a meta-GGA functional, with the D4 correction for dispersion forces. DFT starts from a learned potential's guess (PET-MAD or PET-OMat) where that lies near the starting structure, and from the starting structure too where the guess goes far. A few collinear magnetic orders are tried wherever a moment survives, and the relaxation keeps the starting symmetry unless such an order lowers it. All this is at 0 K, for perfectly ordered crystals, without zero-point energy, spin–orbit coupling or a Hubbard U. D4 adds an attraction between pairs of atoms, whose strength goes by their elements, their numbers of neighbours and their estimated charges, and a term for triples. For many elements the pairs' strength can change abruptly with the number of neighbours, which put steps of up to 40 meV per atom in the energies of their measured crystals as we scaled the cells. Such steps turned up with Be, Na, Mg, K, Ca, Cr, Mn, Fe, Co, Ni, Rb, Sr, Tc, Ru, Pd, In, Sn, Cs, Ba, Eu, Re, Os, Tl and Pb, though seldom with some of them. Smaller ones, of up to about 7 meV per atom, also turned up with some of the other elements, most often Mo and W."}, "notes": ["The dispersion term of r²SCAN+D4 can change abruptly with an atom's number of neighbours. As we scaled measured crystals' cells, this put steps of up to 5 meV per atom in the energies of some with Cs. We didn't check this crystal or its elements' references for such a step. One could make its cell and energy wrong."], "values": {"volume_Å3_per_atom": 35.03, "density_g_per_cm3": 3.99, "formation_energy_eV_per_atom": -2.29, "band_gap_eV": 5.9, "least_direct_gap_eV": 5.9, "magnetic_order": "none"}, "structure": {"cell": {"a": 4.123}, "sites": [["Cs", "1a", 0, 0, 0], ["Cl", "1b", 0.5, 0.5, 0.5]], "relaxed_in": "r²SCAN+D4", "starting_structure": "a measured one from the Crystallography Open Database", "before_relaxation": {"space_group": "Pm-3m", "cell": {"a": 4.115}, "sites": [["Cs", "1a", 0, 0, 0], ["Cl", "1b", 0.5, 0.5, 0.5]]}}, "measured": ["Measured at an unlisted temperature: a = 4.123 Å (Wyckoff, Crystal Structures, volume 1, 1963; COD 9008789). The relaxed volume is the same.", "The calculation began from the structure of COD 9009743 (the Crystallography Open Database).", "That cell is probably in kX units, and so 0.2% too short, which makes its volume 0.6% too small."], "notes_on_the_results": {"notes": ["Relaxed CsCl: space group Pm-3m, 2 atoms in the primitive cell, 35.03 Å³ per atom, 3.99 g/cm³", "Neighbours: Cs has 8 Cl at 3.57 Å [CsCl₈ cube]. Cl has 8 Cs at 3.57 Å.", "Formation energy: −2.290 eV per atom, from bcc Cs (space group Im-3m) and Cl₂ molecules.", "Magnetism: no moments survive from a start with parallel spins.", "Band gap (r²SCAN+D4): 5.90 eV, direct, at Γ."]}, "run_times": {"this_calculation": ["r²SCAN+D4 single point (2 atoms, 128 k-points, spin-polarised): 6 s on 4 vCPUs (Intel Xeon).", "r²SCAN+D4 relaxation, 2 runs (2 atoms): 3 s (9×9×9 k-mesh, 2 steps) and 13 s (128 k-points, 4 steps) on 4 vCPUs (Intel Xeon).", "r²SCAN+D4 single point with band energies, 2 runs (2 atoms, 128 k-points): 1 s (bands at 2 k-points) and 2 s (bands at 48 k-points) on 4 vCPUs (Intel Xeon).", "Together these used 1.7 vCPU-minutes."]}}